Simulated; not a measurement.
{"pair": "Ne–Se", "atomic_numbers": [10, 34], "series": ["Short-range repulsion between Ne and another atom", "Short-range repulsion between Se and another atom"], "about": "The energy of two neutral atoms as they're pushed together, over that of the separate atoms in the same method. It sets how an ion scatters and slows in plasma etching, sputtering and implantation. Each value is that of the lowest electronic state found with the nuclei at rest. A real collision can be too fast to stay in that state, and can eject electrons, and in a solid the neighbours change the last few eV.", "method": "All-electron calculations in PySCF, spin-unrestricted, with scalar relativity (spin-free X2C), Gaussian nuclei, density fitting and no spin–orbit coupling. The basis is Dyall's uncontracted all-electron triple-zeta one, to which we added even-tempered diffuse functions, and d and f functions in its gaps. It has no counterpoise correction. Of the functionals, r²SCAN is the main one, and only ωB97M-V has a term for dispersion.", "search": "At each distance r²SCAN searched the spins and the numbers of filled σ, π, δ and φ orbitals, in the like double-zeta basis, with real orbitals and the symmetry C2v. It moved one electron at a time, tried the neighbouring distances' configurations and orbitals, and tried opposite spins on the two atoms. The other methods ranked up to twelve of its configurations within 2 eV of its lowest, in that basis. Its own lowest few and each of theirs were then run in the triple-zeta basis, where each method gives its lowest. They all start from r²SCAN's orbitals, so they can miss a state that it puts higher or lacks, as where Hartree–Fock would part the two spins further, or slide into another of the same symmetry. No solution's stability was tested, so one may be a saddle point, and too high. For each free atom, up to eight within 2 eV were run in every method. A d-block atom was also run from every high-spin filling of its s and d orbitals, and of their hybrids. Under about 100 eV, Hartree–Fock then made a like search of its own for the pair, and gives the lower of its two results. MP2 and CCSD(T) weren't run on that search's states.", "correlated_methods": "CCSD(T) is unrestricted MP2 in the triple-zeta basis, plus the difference between CCSD(T) and MP2 in the double-zeta one, without its highest empty orbitals. For the pair it's the lowest over the configurations that are lowest in r²SCAN, ωB97M-V or MP2. A run with an amplitude over 0.6 has broken down, and isn't counted, for the pair or for an atom. CCSD(T) also needs the same Hartree–Fock determinant in both bases. So under 100 eV it isn't given where a jump in the difference between their MP2 correlation energies suggests otherwise, as at about 0.2% of points. MP2 and CCSD(T) correlate the outer 34 of the 44 electrons, and are given only at distances where a gap still lies between those and the rest. In MP2 tests of four heavy pairs that freeze shallow shells, that raised the repulsion by up to 4% at 20 to 110 eV, and by up to 16% at a few eV.", "formulas": "ZBL, Kr–C and Molière aren't calculations of this pair. They're the general screened Coulomb formulas that simulators of sputtering and implantation use, with the last two on Firsov's screening length, as in SDTrimSP's manual (Mutzke et al., report IPP 2019-02).", "numerical_checks": "A sample of 89 pairs was searched again, about twice as widely. Atoms with open d shells are the hardest to search, and there is one such atom in 39 of those pairs, and two in 14. Of the sample's 1845 distances, the second search was over 0.05 eV lower at 5 (at worst by 0.08 eV, for Mg–La at 2.2 Å, or 4% of its energy of 2.11 eV), and the first at 4 (at worst by 0.12 eV, for Br–Zr at 2 Å, or 7.1% of its energy of -1.67 eV). At 24 test geometries of 12 pairs, a much finer grid, exact integrals on the same density, and dropping fewer nearly dependent functions each moved r²SCAN's repulsion by at most 0.004 eV, and at most 0.7%.", "lab_check": "This sort of pair hasn't been checked against measurements, which we have only for pairs of noble gases. Pairs of noble gases missed our check against 26 curves of 14 pairs, which were fitted to the scattering of fast beams between 1954 and 1974, and mostly come from one review (Leonas, Sov. Phys. Usp. 15, 266 (1973)). At the middles of those curves, from 0.4 to 78 eV, r²SCAN's closest approach is off by a mean 5.4% (the mark was 5%, the signed mean is +3.7% and the worst 13%), CCSD(T)'s by 5.4% and the ZBL formula's by 9.7%. In its changes between pairs, of a mean 0.61 Å, r²SCAN is off by 21% (the mark was a third), with the right sign in 219 of the 222 over 0.1 Å.", "free_atoms_in_r²SCAN": {"Ne": {"spin": 0, "highest_filled_level_eV": -13.97}, "Se": {"spin": 2, "highest_filled_level_eV": -5.98}}, "energies_eV": [{"distance_Å": 0.15, "r²SCAN": 11265.6, "LDA": 11253.3, "PBE0": 11263.1, "ωB97M-V": 11266.6, "Hartree–Fock": 11268.0, "MP2": 11265.1, "CCSD(T)": 11265.0, "ZBL": 11368.6, "Kr–C": 11413.8, "Molière": 10949.6}, {"distance_Å": 0.2, "r²SCAN": 6530.0, "LDA": 6518.4, "PBE0": 6527.7, "ωB97M-V": 6531.0, "Hartree–Fock": 6532.6, "MP2": 6529.7, "CCSD(T)": 6529.5, "ZBL": 6538.8, "Kr–C": 6615.7, "Molière": 6393.4}, {"distance_Å": 0.25, "r²SCAN": 4167.4, "LDA": 4156.5, "PBE0": 4166.2, "ωB97M-V": 4168.8, "Hartree–Fock": 4174.9, "MP2": 4169.5, "CCSD(T)": 4169.7, "ZBL": 4084.2, "Kr–C": 4181.9, "Molière": 4105.5}, {"distance_Å": 0.3, "r²SCAN": 2738.0, "LDA": 2729.2, "PBE0": 2736.9, "ωB97M-V": 2739.0, "Hartree–Fock": 2743.7, "MP2": 2738.9, "CCSD(T)": 2739.2, "ZBL": 2696.4, "Kr–C": 2795.9, "Molière": 2812.3}, {"distance_Å": 0.35, "r²SCAN": 1858.8, "LDA": 1851.3, "PBE0": 1858.0, "ωB97M-V": 1859.6, "Hartree–Fock": 1864.0, "MP2": 1859.2, "CCSD(T)": 1859.6, "ZBL": 1854.6, "Kr–C": 1944.6, "Molière": 2016.8}, {"distance_Å": 0.4, "r²SCAN": 1301.7, "LDA": 1295.1, "PBE0": 1300.9, "ωB97M-V": 1302.2, "Hartree–Fock": 1305.7, "MP2": 1301.9, "CCSD(T)": 1302.1, "ZBL": 1317.0, "Kr–C": 1393.2, "Molière": 1495.2}, {"distance_Å": 0.45, "r²SCAN": 938.6, "LDA": 932.7, "PBE0": 937.7, "ωB97M-V": 939.0, "Hartree–Fock": 941.6, "MP2": 938.7, "CCSD(T)": 938.7, "ZBL": 959.7, "Kr–C": 1021.9, "Molière": 1136.2}, {"distance_Å": 0.5, "r²SCAN": 696.1, "LDA": 691.0, "PBE0": 695.4, "ωB97M-V": 696.6, "Hartree–Fock": 698.2, "MP2": 696.6, "CCSD(T)": 696.3, "ZBL": 714.4, "Kr–C": 764.2, "Molière": 879.4}, {"distance_Å": 0.6, "r²SCAN": 408.2, "LDA": 403.6, "PBE0": 407.7, "ωB97M-V": 408.7, "Hartree–Fock": 411.8, "MP2": 408.6, "CCSD(T)": 408.9, "ZBL": 416.5, "Kr–C": 447.9, "Molière": 548.0}, {"distance_Å": 0.7, "r²SCAN": 243.8, "LDA": 240.3, "PBE0": 243.6, "ωB97M-V": 244.3, "Hartree–Fock": 247.0, "MP2": 244.0, "CCSD(T)": 244.4, "ZBL": 255.6, "Kr–C": 275.7, "Molière": 354.0}, {"distance_Å": 0.8, "r²SCAN": 143.9, "LDA": 141.3, "PBE0": 143.8, "ωB97M-V": 144.3, "Hartree–Fock": 145.8, "MP2": 143.9, "CCSD(T)": 144.1, "ZBL": 163.1, "Kr–C": 176.3, "Molière": 234.2}, {"distance_Å": 0.9, "r²SCAN": 85.44, "LDA": 83.45, "PBE0": 85.38, "ωB97M-V": 85.71, "Hartree–Fock": 86.75, "MP2": 85.44, "CCSD(T)": 85.53, "ZBL": 107.1, "Kr–C": 116.2, "Molière": 157.6}, {"distance_Å": 1.0, "r²SCAN": 51.7, "LDA": 50.09, "PBE0": 51.69, "ωB97M-V": 51.9, "Hartree–Fock": 52.75, "MP2": 51.73, "CCSD(T)": 51.77, "ZBL": 72.09, "Kr–C": 78.33, "Molière": 107.5}, {"distance_Å": 1.1, "r²SCAN": 32.02, "LDA": 30.65, "PBE0": 32.03, "ωB97M-V": 32.15, "Hartree–Fock": 32.98, "MP2": 32.08, "CCSD(T)": 32.1, "ZBL": 49.47, "Kr–C": 53.81, "Molière": 74.07}, {"distance_Å": 1.2, "r²SCAN": 20.34, "LDA": 19.11, "PBE0": 20.34, "ωB97M-V": 20.4, "Hartree–Fock": 21.27, "MP2": 20.41, "CCSD(T)": 20.42, "ZBL": 34.54, "Kr–C": 37.51, "Molière": 51.47}, {"distance_Å": 1.3, "r²SCAN": 13.26, "LDA": 12.14, "PBE0": 13.25, "ωB97M-V": 13.26, "Hartree–Fock": 14.19, "MP2": 13.34, "CCSD(T)": 13.34, "ZBL": 24.48, "Kr–C": 26.45, "Molière": 36.02}, {"distance_Å": 1.4, "r²SCAN": 8.889, "LDA": 7.852, "PBE0": 8.876, "ωB97M-V": 8.837, "Hartree–Fock": 9.832, "MP2": 8.984, "CCSD(T)": 8.972, "ZBL": 17.6, "Kr–C": 18.83, "Molière": 25.36}, {"distance_Å": 1.5, "r²SCAN": 6.156, "LDA": 5.185, "PBE0": 6.135, "ωB97M-V": 6.059, "Hartree–Fock": 7.1, "MP2": 6.254, "CCSD(T)": 6.224, "ZBL": 12.81, "Kr–C": 13.51, "Molière": 17.94}, {"distance_Å": 1.6, "r²SCAN": 4.432, "LDA": 3.519, "PBE0": 4.402, "ωB97M-V": 4.295, "Hartree–Fock": 5.361, "MP2": 4.526, "CCSD(T)": 4.476, "ZBL": 9.437, "Kr–C": 9.749, "Molière": 12.75}, {"distance_Å": 1.8, "r²SCAN": 2.66, "LDA": 1.857, "PBE0": 2.616, "ωB97M-V": 2.46, "Hartree–Fock": 3.508, "MP2": 2.732, "CCSD(T)": 2.631, "ZBL": 5.287, "Kr–C": 5.156, "Molière": 6.514}, {"distance_Å": 2.0, "r²SCAN": 1.542, "LDA": 1.157, "PBE0": 1.573, "ωB97M-V": 1.588, "Hartree–Fock": 1.968, "MP2": 1.671, "CCSD(T)": 1.692, "ZBL": 3.076, "Kr–C": 2.769, "Molière": 3.37}, {"distance_Å": 2.2, "r²SCAN": 0.749, "LDA": 0.481, "PBE0": 0.782, "ωB97M-V": 0.78, "Hartree–Fock": 1.041, "MP2": 0.839, "CCSD(T)": 0.855, "ZBL": 1.847, "Kr–C": 1.504, "Molière": 1.761}, {"distance_Å": 2.4, "r²SCAN": 0.35, "LDA": 0.169, "PBE0": 0.381, "ωB97M-V": 0.369, "Hartree–Fock": 0.543, "MP2": 0.409, "CCSD(T)": 0.423, "ZBL": 1.138, "Kr–C": 0.825, "Molière": 0.928}, {"distance_Å": 2.6, "r²SCAN": 0.154, "LDA": 0.033, "PBE0": 0.18, "ωB97M-V": 0.166, "Hartree–Fock": 0.281, "MP2": 0.192, "CCSD(T)": 0.204, "ZBL": 0.717, "Kr–C": 0.456, "Molière": 0.492}, {"distance_Å": 2.8, "r²SCAN": 0.061, "LDA": -0.019, "PBE0": 0.081, "ωB97M-V": 0.069, "Hartree–Fock": 0.144, "MP2": 0.084, "CCSD(T)": 0.095, "ZBL": 0.459, "Kr–C": 0.253, "Molière": 0.263}, {"distance_Å": 3.0, "r²SCAN": 0.018, "LDA": -0.033, "PBE0": 0.033, "ωB97M-V": 0.024, "Hartree–Fock": 0.073, "MP2": 0.033, "CCSD(T)": 0.044, "ZBL": 0.298, "Kr–C": 0.141, "Molière": 0.141}], "closest_approach": {"about": "The turning point of a head-on collision with that energy in the centre-of-mass frame, by interpolating each method's energies.", "values": [{"energy_eV": 1, "distance_Å": {"r²SCAN": 2.123, "LDA": 2.042, "PBE0": 2.132, "ωB97M-V": 2.134, "Hartree–Fock": 2.212, "MP2": 2.151, "CCSD(T)": 2.156, "ZBL": 2.455, "Kr–C": 2.336, "Molière": 2.376}, "formulas'_errors_in_%_of_r²SCAN's_distance": {"ZBL": 15.7, "Kr–C": 10.0, "Molière": 11.9}, "of_the_methods_but_Hartree–Fock": {"spread_in_%_of_r²SCAN's_distance": 5.4, "against_ZBL": "all stop the atoms closer together"}}, {"energy_eV": 3, "distance_Å": {"r²SCAN": 1.753, "LDA": 1.646, "PBE0": 1.746, "ωB97M-V": 1.723, "Hartree–Fock": 1.859, "MP2": 1.762, "CCSD(T)": 1.747, "ZBL": 2.01, "Kr–C": 1.974, "Molière": 2.036}, "formulas'_errors_in_%_of_r²SCAN's_distance": {"ZBL": 14.7, "Kr–C": 12.6, "Molière": 16.1}, "of_the_methods_but_Hartree–Fock": {"spread_in_%_of_r²SCAN's_distance": 6.6, "against_ZBL": "all stop the atoms closer together"}}, {"energy_eV": 10, "distance_Å": {"r²SCAN": 1.37, "LDA": 1.344, "PBE0": 1.369, "ωB97M-V": 1.369, "Hartree–Fock": 1.395, "MP2": 1.372, "CCSD(T)": 1.372, "ZBL": 1.581, "Kr–C": 1.592, "Molière": 1.672}, "formulas'_errors_in_%_of_r²SCAN's_distance": {"ZBL": 15.4, "Kr–C": 16.2, "Molière": 22.1}, "of_the_methods_but_Hartree–Fock": {"spread_in_%_of_r²SCAN's_distance": 2.1, "against_ZBL": "all stop the atoms closer together"}}, {"energy_eV": 30, "distance_Å": {"r²SCAN": 1.114, "LDA": 1.104, "PBE0": 1.114, "ωB97M-V": 1.115, "Hartree–Fock": 1.121, "MP2": 1.114, "CCSD(T)": 1.115, "ZBL": 1.24, "Kr–C": 1.264, "Molière": 1.352}, "formulas'_errors_in_%_of_r²SCAN's_distance": {"ZBL": 11.3, "Kr–C": 13.4, "Molière": 21.3}, "of_the_methods_but_Hartree–Fock": {"spread_in_%_of_r²SCAN's_distance": 0.9, "against_ZBL": "all stop the atoms closer together"}}, {"energy_eV": 100, "distance_Å": {"r²SCAN": 0.869, "LDA": 0.865, "PBE0": 0.869, "ωB97M-V": 0.87, "Hartree–Fock": 0.872, "MP2": 0.869, "CCSD(T)": 0.87, "ZBL": 0.917, "Kr–C": 0.937, "Molière": 1.019}, "formulas'_errors_in_%_of_r²SCAN's_distance": {"ZBL": 5.5, "Kr–C": 7.8, "Molière": 17.2}, "of_the_methods_but_Hartree–Fock": {"spread_in_%_of_r²SCAN's_distance": 0.5, "against_ZBL": "all stop the atoms closer together"}}, {"energy_eV": 300, "distance_Å": {"r²SCAN": 0.66, "LDA": 0.657, "PBE0": 0.66, "ωB97M-V": 0.66, "Hartree–Fock": 0.662, "MP2": 0.66, "CCSD(T)": 0.66, "ZBL": 0.666, "Kr–C": 0.682, "Molière": 0.739}, "formulas'_errors_in_%_of_r²SCAN's_distance": {"ZBL": 1.0, "Kr–C": 3.4, "Molière": 12.1}, "of_the_methods_but_Hartree–Fock": {"spread_in_%_of_r²SCAN's_distance": 0.5, "against_ZBL": "all stop the atoms closer together"}}, {"energy_eV": 1000, "distance_Å": {"r²SCAN": 0.4399, "LDA": 0.439, "PBE0": 0.4398, "ωB97M-V": 0.44, "Hartree–Fock": 0.4404, "MP2": 0.44, "CCSD(T)": 0.44, "ZBL": 0.4433, "Kr–C": 0.4536, "Molière": 0.4745}, "formulas'_errors_in_%_of_r²SCAN's_distance": {"ZBL": 0.8, "Kr–C": 3.1, "Molière": 7.9}, "of_the_methods_but_Hartree–Fock": {"spread_in_%_of_r²SCAN's_distance": 0.2, "against_ZBL": "all stop the atoms closer together"}}, {"energy_eV": 3000, "distance_Å": {"r²SCAN": 0.2888, "LDA": 0.2884, "PBE0": 0.2887, "ωB97M-V": 0.2888, "Hartree–Fock": 0.289, "MP2": 0.2888, "CCSD(T)": 0.2888, "ZBL": 0.2866, "Kr–C": 0.2908, "Molière": 0.291}, "formulas'_errors_in_%_of_r²SCAN's_distance": {"ZBL": -0.7, "Kr–C": 0.7, "Molière": 0.8}, "of_the_methods_but_Hartree–Fock": {"spread_in_%_of_r²SCAN's_distance": 0.1, "against_ZBL": "all stop the atoms farther apart"}}]}, "momentum_transfer_cross_section": {"about": "The classical scattering integral of 1 − cos θ over the impact area, at that energy in the centre-of-mass frame, by our own quadrature. A calculated curve counts only where it's positive, so the pair's attraction is left out. The nuclear stopping is the energy that the moving atom loses to one at rest, integrated over the impact area, and so is that area times half its loss in a head-on collision. It's for the elements' mean masses, and leaves out electronic stopping.", "values": [{"energy_eV": 100, "area_Å²": {"r²SCAN": 2.75, "LDA": 2.73, "PBE0": 2.75, "ωB97M-V": 2.76, "Hartree–Fock": 2.77, "MP2": 2.75, "CCSD(T)": 2.75, "ZBL": 3.2, "Kr–C": 3.35, "Molière": 3.92}, "formulas'_errors_in_%_of_r²SCAN's_area": {"ZBL": 16.3, "Kr–C": 21.7, "Molière": 42.6}, "nuclear_stopping": {"Ne on Se": {"energy_in_the_laboratory_eV": 126, "eV_Å²": {"r²SCAN": 112.0, "ZBL": 130.0}}, "Se on Ne": {"energy_in_the_laboratory_eV": 491, "eV_Å²": {"r²SCAN": 438.0, "ZBL": 510.0}}}}, {"energy_eV": 300, "area_Å²": {"r²SCAN": 1.67, "LDA": 1.66, "PBE0": 1.67, "ωB97M-V": 1.67, "Hartree–Fock": 1.68, "MP2": 1.67, "CCSD(T)": 1.67, "ZBL": 1.75, "Kr–C": 1.84, "Molière": 2.18}, "formulas'_errors_in_%_of_r²SCAN's_area": {"ZBL": 5.1, "Kr–C": 10.2, "Molière": 30.7}, "nuclear_stopping": {"Ne on Se": {"energy_in_the_laboratory_eV": 377, "eV_Å²": {"r²SCAN": 204.0, "ZBL": 214.0}}, "Se on Ne": {"energy_in_the_laboratory_eV": 1474, "eV_Å²": {"r²SCAN": 798.0, "ZBL": 839.0}}}}, {"energy_eV": 1000, "area_Å²": {"r²SCAN": 0.808, "LDA": 0.804, "PBE0": 0.807, "ωB97M-V": 0.809, "Hartree–Fock": 0.811, "MP2": 0.808, "CCSD(T)": 0.808, "ZBL": 0.817, "Kr–C": 0.858, "Molière": 0.976}, "formulas'_errors_in_%_of_r²SCAN's_area": {"ZBL": 1.2, "Kr–C": 6.1, "Molière": 20.8}, "nuclear_stopping": {"Ne on Se": {"energy_in_the_laboratory_eV": 1256, "eV_Å²": {"r²SCAN": 329.0, "ZBL": 333.0}}, "Se on Ne": {"energy_in_the_laboratory_eV": 4913, "eV_Å²": {"r²SCAN": 1290.0, "ZBL": 1300.0}}}}, {"energy_eV": 3000, "area_Å²": {"r²SCAN": 0.365, "LDA": 0.364, "PBE0": 0.365, "ωB97M-V": 0.365, "Hartree–Fock": 0.366, "MP2": 0.365, "CCSD(T)": 0.365, "ZBL": 0.364, "Kr–C": 0.378, "Molière": 0.397}, "formulas'_errors_in_%_of_r²SCAN's_area": {"ZBL": -0.3, "Kr–C": 3.7, "Molière": 8.8}, "nuclear_stopping": {"Ne on Se": {"energy_in_the_laboratory_eV": 3767, "eV_Å²": {"r²SCAN": 446.0, "ZBL": 444.0}}, "Se on Ne": {"energy_in_the_laboratory_eV": 14740, "eV_Å²": {"r²SCAN": 1740.0, "ZBL": 1740.0}}}}]}, "electronic_states": {"about": "In r²SCAN. The screening is the energy as a share of the bare nuclei's repulsion. The spin is the excess of electrons with one spin over those with the other, or 2S. Where S² is well over S(S + 1), the determinant mixes several spin states, and its spin needn't be the true ground state's. Other methods' spins are given where their lowest configuration's differs. A dipole is positive if the second atom's end is. The next configuration's energy is over the lowest's, and is given only where one that was run lies within 1 eV. It has to differ in its numbers of σ, π, δ or φ electrons, or of doubly filled orbitals.", "values": [{"distance_Å": 0.15, "screening": 0.345, "electrons": "19 σ, 20 π, 5 δ", "spin": 2, "S²": 2.0, "highest_filled_level_eV": -4.17, "dipole_D": 0.16, "starts_tried": 16}, {"distance_Å": 0.2, "screening": 0.267, "electrons": "19 σ, 20 π, 5 δ", "spin": 2, "S²": 2.0, "highest_filled_level_eV": -4.09, "dipole_D": -0.22, "starts_tried": 16}, {"distance_Å": 0.25, "screening": 0.213, "electrons": "20 σ, 20 π, 4 δ", "spin": 0, "S²": 0.0, "highest_filled_level_eV": -3.61, "dipole_D": -4.82, "spin_in_other_methods": {"Hartree–Fock": 2}, "starts_tried": 16}, {"distance_Å": 0.3, "screening": 0.168, "electrons": "20 σ, 20 π, 4 δ", "spin": 0, "S²": 0.0, "highest_filled_level_eV": -4.04, "dipole_D": -3.68, "starts_tried": 12}, {"distance_Å": 0.35, "screening": 0.133, "electrons": "20 σ, 20 π, 4 δ", "spin": 0, "S²": 0.0, "highest_filled_level_eV": -4.95, "dipole_D": -2.06, "starts_tried": 7}, {"distance_Å": 0.4, "screening": 0.106, "electrons": "20 σ, 20 π, 4 δ", "spin": 0, "S²": 0.0, "highest_filled_level_eV": -6.15, "dipole_D": -0.46, "starts_tried": 6}, {"distance_Å": 0.45, "screening": 0.0863, "electrons": "20 σ, 20 π, 4 δ", "spin": 0, "S²": 0.0, "highest_filled_level_eV": -5.39, "dipole_D": 0.28, "starts_tried": 6}, {"distance_Å": 0.5, "screening": 0.0711, "electrons": "20 σ, 20 π, 4 δ", "spin": 0, "S²": 0.55, "highest_filled_level_eV": -5.07, "dipole_D": 0.19, "next_configuration_eV": 0.4, "starts_tried": 6}, {"distance_Å": 0.6, "screening": 0.05, "electrons": "20 σ, 20 π, 4 δ", "spin": 0, "S²": 0.0, "highest_filled_level_eV": -4.9, "dipole_D": -4.16, "spin_in_other_methods": {"Hartree–Fock": 2}, "starts_tried": 8}, {"distance_Å": 0.7, "screening": 0.0349, "electrons": "20 σ, 20 π, 4 δ", "spin": 0, "S²": 0.0, "highest_filled_level_eV": -5.52, "dipole_D": -4.53, "starts_tried": 8}, {"distance_Å": 0.8, "screening": 0.0235, "electrons": "20 σ, 20 π, 4 δ", "spin": 0, "S²": 0.0, "highest_filled_level_eV": -5.04, "dipole_D": -4.67, "starts_tried": 7}, {"distance_Å": 0.9, "screening": 0.0157, "electrons": "20 σ, 20 π, 4 δ", "spin": 0, "S²": 0.0, "highest_filled_level_eV": -4.88, "dipole_D": -4.73, "starts_tried": 7}, {"distance_Å": 1.0, "screening": 0.0106, "electrons": "20 σ, 20 π, 4 δ", "spin": 0, "S²": 0.0, "highest_filled_level_eV": -4.87, "dipole_D": -4.64, "starts_tried": 7}, {"distance_Å": 1.1, "screening": 0.0072, "electrons": "20 σ, 20 π, 4 δ", "spin": 0, "S²": 0.0, "highest_filled_level_eV": -4.94, "dipole_D": -4.41, "starts_tried": 7}, {"distance_Å": 1.2, "screening": 0.00498, "electrons": "20 σ, 20 π, 4 δ", "spin": 0, "S²": 0.0, "highest_filled_level_eV": -5.05, "dipole_D": -4.09, "starts_tried": 7}, {"distance_Å": 1.3, "screening": 0.00352, "electrons": "20 σ, 20 π, 4 δ", "spin": 0, "S²": 0.0, "highest_filled_level_eV": -5.19, "dipole_D": -3.71, "starts_tried": 7}, {"distance_Å": 1.4, "screening": 0.00254, "electrons": "20 σ, 20 π, 4 δ", "spin": 0, "S²": 0.0, "highest_filled_level_eV": -5.34, "dipole_D": -3.32, "starts_tried": 7}, {"distance_Å": 1.5, "screening": 0.00189, "electrons": "20 σ, 20 π, 4 δ", "spin": 0, "S²": 0.0, "highest_filled_level_eV": -5.47, "dipole_D": -2.93, "starts_tried": 7}, {"distance_Å": 1.6, "screening": 0.00145, "electrons": "20 σ, 20 π, 4 δ", "spin": 0, "S²": 0.0, "highest_filled_level_eV": -5.6, "dipole_D": -2.56, "starts_tried": 7}, {"distance_Å": 1.8, "screening": 0.000978, "electrons": "20 σ, 20 π, 4 δ", "spin": 0, "S²": 0.0, "highest_filled_level_eV": -5.83, "dipole_D": -1.89, "next_configuration_eV": 0.42, "starts_tried": 8}, {"distance_Å": 2.0, "screening": 0.00063, "electrons": "21 σ, 19 π, 4 δ", "spin": 2, "S²": 2.01, "highest_filled_level_eV": -5.62, "dipole_D": -1.41, "next_configuration_eV": 0.44, "starts_tried": 11}, {"distance_Å": 2.2, "screening": 0.000337, "electrons": "21 σ, 19 π, 4 δ", "spin": 2, "S²": 2.01, "highest_filled_level_eV": -5.73, "dipole_D": -0.92, "next_configuration_eV": 0.74, "starts_tried": 11}, {"distance_Å": 2.4, "screening": 0.000172, "electrons": "21 σ, 19 π, 4 δ", "spin": 2, "S²": 2.01, "highest_filled_level_eV": -5.82, "dipole_D": -0.59, "next_configuration_eV": 0.42, "starts_tried": 11}, {"distance_Å": 2.6, "screening": 8.18e-05, "electrons": "21 σ, 19 π, 4 δ", "spin": 2, "S²": 2.01, "highest_filled_level_eV": -5.88, "dipole_D": -0.37, "next_configuration_eV": 0.24, "starts_tried": 11}, {"distance_Å": 2.8, "screening": 3.47e-05, "electrons": "21 σ, 19 π, 4 δ", "spin": 2, "S²": 2.01, "highest_filled_level_eV": -5.92, "dipole_D": -0.22, "next_configuration_eV": 0.13, "starts_tried": 11}, {"distance_Å": 3.0, "screening": 1.12e-05, "electrons": "21 σ, 19 π, 4 δ", "spin": 2, "S²": 2.01, "highest_filled_level_eV": -5.94, "dipole_D": -0.13, "next_configuration_eV": 0.07, "starts_tried": 11}]}, "convergence_with_the_basis": [{"distance_Å": 0.3, "r²SCAN_eV": {"double_zeta": 2764.0, "triple_zeta": 2738.0, "quadruple_zeta": 2736.1}, "triple_over_quadruple_in_%": 0.1}, {"distance_Å": 0.7, "r²SCAN_eV": {"double_zeta": 245.8, "triple_zeta": 243.8, "quadruple_zeta": 243.6}, "triple_over_quadruple_in_%": 0.1}, {"distance_Å": 1.1, "r²SCAN_eV": {"double_zeta": 32.31, "triple_zeta": 32.02, "quadruple_zeta": 31.98}, "triple_over_quadruple_in_%": 0.1}, {"distance_Å": 1.8, "r²SCAN_eV": {"double_zeta": 2.673, "triple_zeta": 2.66, "quadruple_zeta": 2.655}, "triple_over_quadruple_in_%": 0.2}], "against_VASP": {"about": "How close VASP's PAW files can come. These are other runs than those above: r²SCAN without spin and with Fermi smearing of 0.3 eV, for the pair and its atoms, so that both codes treat spin and occupations alike. The values are free energies. VASP had its PBE-made files, a cubic box of 11 Å and the stated cutoff. Its error is against PySCF with all electrons, and includes those of its frozen cores, its overlapping spheres, its cutoff and its box, and that of PySCF's basis. The box's reached 3.5% in tests with Cs, at 3 eV. VASP's error is given as a percentage only where the all-electron repulsion is over 3 eV. A null is a run that didn't converge or finish, as VASP's may not where its spheres overlap far.", "values": [{"distance_Å": 0.7, "all_electrons_eV": 243.6, "VASP_eV": {"Ne and Se at 400 eV": 179.5, "Ne_GW and Se_sv_GW at 900 eV": 336.5}, "error_in_%": {"Ne and Se at 400 eV": -26.3, "Ne_GW and Se_sv_GW at 900 eV": 38.1}}, {"distance_Å": 0.8, "all_electrons_eV": 143.7, "VASP_eV": {"Ne and Se at 400 eV": 105.6, "Ne_GW and Se_sv_GW at 900 eV": 177.7}, "error_in_%": {"Ne and Se at 400 eV": -26.5, "Ne_GW and Se_sv_GW at 900 eV": 23.7}}, {"distance_Å": 0.9, "all_electrons_eV": 85.23, "VASP_eV": {"Ne and Se at 400 eV": 64.02, "Ne_GW and Se_sv_GW at 900 eV": 96.46}, "error_in_%": {"Ne and Se at 400 eV": -24.9, "Ne_GW and Se_sv_GW at 900 eV": 13.2}}, {"distance_Å": 1.0, "all_electrons_eV": 51.49, "VASP_eV": {"Ne and Se at 400 eV": 40.82, "Ne_GW and Se_sv_GW at 900 eV": 54.83}, "error_in_%": {"Ne and Se at 400 eV": -20.7, "Ne_GW and Se_sv_GW at 900 eV": 6.5}}, {"distance_Å": 1.1, "all_electrons_eV": 31.82, "VASP_eV": {"Ne and Se at 400 eV": 27.33, "Ne_GW and Se_sv_GW at 900 eV": 32.73}, "error_in_%": {"Ne and Se at 400 eV": -14.1, "Ne_GW and Se_sv_GW at 900 eV": 2.9}}, {"distance_Å": 1.2, "all_electrons_eV": 20.14, "VASP_eV": {"Ne and Se at 400 eV": 18.76, "Ne_GW and Se_sv_GW at 900 eV": 20.38}, "error_in_%": {"Ne and Se at 400 eV": -6.8, "Ne_GW and Se_sv_GW at 900 eV": 1.2}}, {"distance_Å": 1.3, "all_electrons_eV": 13.06, "VASP_eV": {"Ne and Se at 400 eV": 12.91, "Ne_GW and Se_sv_GW at 900 eV": 13.15}, "error_in_%": {"Ne and Se at 400 eV": -1.1, "Ne_GW and Se_sv_GW at 900 eV": 0.7}}, {"distance_Å": 1.4, "all_electrons_eV": 8.686, "VASP_eV": {"Ne and Se at 400 eV": 8.837, "Ne_GW and Se_sv_GW at 900 eV": 8.747}, "error_in_%": {"Ne and Se at 400 eV": 1.7, "Ne_GW and Se_sv_GW at 900 eV": 0.7}}, {"distance_Å": 1.5, "all_electrons_eV": 5.948, "VASP_eV": {"Ne and Se at 400 eV": 6.084, "Ne_GW and Se_sv_GW at 900 eV": 5.986}, "error_in_%": {"Ne and Se at 400 eV": 2.3, "Ne_GW and Se_sv_GW at 900 eV": 0.6}}, {"distance_Å": 1.6, "all_electrons_eV": 4.211, "VASP_eV": {"Ne and Se at 400 eV": 4.288, "Ne_GW and Se_sv_GW at 900 eV": 4.23}, "error_in_%": {"Ne and Se at 400 eV": 1.8, "Ne_GW and Se_sv_GW at 900 eV": 0.5}}, {"distance_Å": 1.8, "all_electrons_eV": 2.33, "VASP_eV": {"Ne and Se at 400 eV": 2.356, "Ne_GW and Se_sv_GW at 900 eV": 2.335}}, {"distance_Å": 2.0, "all_electrons_eV": 1.364, "VASP_eV": {"Ne and Se at 400 eV": 1.369, "Ne_GW and Se_sv_GW at 900 eV": 1.366}}]}, "run_times": ["a free atom's levels in PySCF, in r²SCAN and then Hartree–Fock, to choose its frozen core, 2 runs (1 atoms): 2 to 7 s each on 16 vCPUs (AMD EPYC).", "all-electron runs of a free atom in PySCF: a search of its configurations in r²SCAN, and then LDA, PBE0, ωB97M-V, Hartree–Fock, MP2 and CCSD(T), 2 runs (1 atoms): 5 to 38 s each on 16 vCPUs (AMD EPYC, Intel Xeon).", "all-electron runs of the pair at each distance in PySCF: a search of its configurations in r²SCAN, and then LDA, PBE0, ωB97M-V, Hartree–Fock, MP2 and CCSD(T) (2 atoms): 2,026 s on 16 vCPUs (AMD EPYC).", "a search of the pair's configurations, in all-electron Hartree–Fock in PySCF (2 atoms): 173 s on 16 vCPUs (AMD EPYC).", "all-electron r²SCAN single points without spin in PySCF, of the pair and its atoms (2 atoms): 51 s on 16 vCPUs (AMD EPYC)."]}